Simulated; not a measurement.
{"formula": "RbPt3", "space_group": "Pmmn", "property": "Bader charges", "method": {"name": "r²SCAN, with Bader's analysis of the density", "program": "our DFT code", "known_error": "In our tests on over 100 crystals, our DFT code's and VASP's mean charges of an element differed by 0.01 e in the median, and by about 0.3 e at most, in perchlorates, where our DFT code's match a calculation with all the electrons."}, "notes": ["A Bader charge is not an oxidation state: in a salt it's usually smaller, and in an alloy it also counts how the atoms share the space.", "Our own script averages the atoms' charges, and gives any maximum of the density on a bond between two like atoms of a non-metal or metalloid to those atoms.", "Electrons between the atoms, as in an electride, count as an atom's unless the density has a maximum there.", "The values leave out spin–orbit coupling."], "caution": "The crystal's structure or ground state is in some doubt; see the notes after the results.", "structure": {"origin_choice": 2, "cell": {"a": 4.492, "b": 7.753, "c": 6.202}, "sites": [["Rb", "2a", 0.25, 0.25, 0.0583], ["Pt", "2b", 0.25, 0.75, 0.4688], ["Pt", "4e", 0.25, 0.0793, 0.5514]], "relaxed_in": "r²SCAN", "starting_structure": "a calculated one from the Alexandria database"}, "values": {"mean_charges_e": {"Rb": 0.81, "Pt": -0.27}, "mean_basin_volumes_Å3": {"Rb": 30.9, "Pt": 25.3}}, "ground_state": {"method": "r²SCAN", "program": "our DFT code", "energy_above_hull_meV_per_atom": 37, "magnetic_order": "none"}, "notes_on_the_results": {"notes": ["The remaining notes are on the crystal's structure and ground state.", "Spin–orbit coupling takes the ground state's density of states at the Fermi level from 0.57 to 0.73 per eV per atom. So large a change may come from a sharp peak, and is then unreliable."]}, "run_times": {"this_property": ["Our DFT code, r²SCAN single point with Bader charges (8 atoms, 420 k-points): 52 s on 4 vCPUs (Intel Xeon)."]}}